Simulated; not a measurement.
{"formula": "CaIrZnGa", "space_group": "Amm2", "property": "orbital make-up of the electronic states", "method": {"name": "r²SCAN, with Löwdin's projections of the states", "program": "our DFT code", "known_error": "In our tests on 61 crystals, our DFT code and VASP agreed within 0.05 eV on a centre and 1 point on a share nine times in ten, but another choice of orbitals often changes a share by 10 to 60% of itself, and typically moves a centre by 0.1 eV, or by 0.3 for an early metal's d and 0.7 for a metal's p."}, "notes": ["Our DFT code projects the states on free atoms' orbitals, made orthogonal by Löwdin's method, and our own script averages over energy, so counts and shares are approximate.", "A shell's centre is the mean energy of the middle 80% of its filled states, over all its element's atoms, and its marks are the means around their 10% and 90% points. Its count includes its share of the bonds, so a formally empty shell has one too.", "In our tests against measurement (in arXiv:1505.05245 and arXiv:2007.11150), r²SCAN put the d states of Zn and Cd 1.6 to 3.2 eV too high.", "Energies are from the Fermi level, and states are counted down to −12 eV, or −17 for Zn 3d, Ga 4s and Ga 4p. A shell may have gaps between its marks, so its centre is a mean and needn't be a level. Weight in a distant band can pull a mark far out, and the centre too.", "Densities of states are of both spins, and are converged to about 5%, except beside narrow peaks and in dips. Those at the Fermi level are averaged over about 0.1 eV, so beside a steep edge they take in its tail.", "The rest of the states lies in shells that aren't named, such as most elements' outer s, or in no orbital, as between the atoms. Most metals' empty p shells aren't projected on, so their neighbours' counts and shares take in part of that weight.", "The empty d shell of Ca is projected on for the shares, and not for the counts.", "The d shell of Ca is wide enough to take in part of the neighbours' states, so its weight at the Fermi level can be too high.", "These states are calculated without spin–orbit coupling, which would split Ir 5d."], "values": {"filled_shells": {"Ir 5d": {"electrons_per_atom": 8.5, "centre_eV": -2.5, "lower_mark_eV": -4.5, "upper_mark_eV": -1.1}, "Zn 3d": {"electrons_per_atom": 10.0, "centre_eV": -7.23, "lower_mark_eV": -7.5, "upper_mark_eV": -6.9}, "Ga 4s": {"electrons_per_atom": 1.4, "centre_eV": -6.59, "lower_mark_eV": -9.0, "upper_mark_eV": -2.0}, "Ga 4p": {"electrons_per_atom": 2.5, "centre_eV": -3.11, "lower_mark_eV": -6.5, "upper_mark_eV": -0.4}}, "states_at_the_fermi_level_per_eV_per_atom": 0.37, "mean_states_per_eV_per_atom_in_ranges_from_the_fermi_level": {"−1.5 to 0 eV": 0.47, "−0.3 to 0 eV": 0.4, "0 to 0.3 eV": 0.5, "0 to 1.5 eV": 0.45}, "shares_at_the_fermi_level_percent": {"Ga 4p": 31, "Ir 5d": 26, "Ca 3d": 16, "Ga 4s": 3, "Zn 3d": 1, "the rest": 23}, "states_at_the_fermi_level_per_eV_per_atom_of_its_element": {"Ca 3d": 0.23, "Ir 5d": 0.38, "Zn 3d": 0.01, "Ga 4s": 0.048, "Ga 4p": 0.46}}, "structure": {"cell": {"a": 7.099, "b": 4.114, "c": 10.459}, "sites": [["Ca", "2a", 0, 0, 0], ["Ca", "2b", 0.5, 0, 0.1274], ["Ir", "2a", 0, 0, 0.2755], ["Ir", "2b", 0.5, 0, 0.8449], ["Zn", "4c", 0.3087, 0, 0.4118], ["Ga", "4c", 0.1959, 0, 0.7228]], "relaxed_in": "r²SCAN", "starting_structure": "a calculated one from the Open Quantum Materials Database"}, "ground_state": {"method": "r²SCAN", "program": "our DFT code", "energy_above_hull_meV_per_atom": 47, "magnetic_order": "none"}, "notes_on_the_results": {"notes": ["Within 1.5 eV of the Fermi level the density of states, per eV and atom and averaged over about 0.1 eV, is highest (0.60) at the lower end of that range. Within 1.5 eV of the Fermi level it is lowest (0.34) at the upper end of that range."]}, "run_times": {"this_property": ["Our DFT code, r²SCAN single point with density of states, 2 runs (8 atoms, 405 k-points, 2,890-point k-mesh for the density of states): 35 s to 1.9 min each on 16 vCPUs.", "Of these, the runs added for the analysis of the shells (methods run: r²SCAN) used 30 vCPU-minutes.", "Of these, the runs added for the analysis of the Fermi level (methods run: r²SCAN) used 9.3 vCPU-minutes.", "A calculation may also rest on runs that weren't added for it."]}}